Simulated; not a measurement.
{"formula": "Co2SnAs", "space_group": "P2_1/c", "property": "altermagnetism and spin splitting", "method": {"name": "r²SCAN", "program": "dft", "known_error": "Its classing of a given order agreed with a second analysis for all 137 antiferromagnets in our tests, so it is as sure as the calculated order and structure."}, "notes": ["The values leave out spin–orbit coupling.", "The remaining notes are on the crystal's structure and ground state.", "r²SCAN puts the magnetic metals Cr, Fe and Co too low in energy beside many of their compounds, so one that has been made can seem unstable, most of all where that element is among its competing phases. r²SCAN puts grey tin, the reference for Sn, about 0.1 eV per atom too far below white tin, the metal (against the real difference in Mehl et al., arXiv:2010.07168). So a metal's formation energy can be about 0.1 eV too high for each Sn atom, as our fit to measured intermetallics also finds, with a wide scatter. That changes its energy above the hull only where elemental Sn is a competing phase."], "caution": "The crystal's structure or ground state is in some doubt; see the notes after the results.", "structure": {"cell": {"a": 7.089, "b": 6.19, "c": 5.328, "beta": 90.19}, "sites": [["Co", "4e", 0.0919, 0.2052, 0.4972], ["Co", "4e", 0.3295, 0.7191, 0.0036], ["Sn", "4e", 0.3829, 0.1002, 0.2193], ["As", "4e", 0.1224, 0.5622, 0.2989]], "relaxed_in": "r²SCAN", "starting_structure": "a calculated one from the Alexandria database"}, "values": {"is_altermagnet": false, "largest_spin_moment_within_a_sphere_μB": 0.58}, "ground_state": {"method": "r²SCAN", "program": "dft", "energy_above_hull_meV_per_atom": 27, "magnetic_order": "antiferromagnetic"}, "notes_on_the_results": {"notes": ["In the calculated order, spins are opposed in all of the Co1–Co1 pairs at 2.72 Å and in all at 2.85 Å. An element's sites are numbered as they come in the structure. The real crystal's pattern can be another.", "It isn't an altermagnet, since an inversion takes one spin's atoms to the other's, which makes the two spins' bands the same at every k-point. None of the orders that were searched is one.", "The remaining notes are on the crystal's structure and ground state.", "DFT often gives a metal weak moments that the real one lacks, so this one's may not be real.", "The ground state's bands, in r²SCAN, touch or overlap only slightly, and that functional can close a real gap."]}}